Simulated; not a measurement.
{"material": "amorphous SiO₂/largely crystalline HfO₂ with an oxide layer of 50% B and 50% Mo", "family": "dipole layers between amorphous silica and largely crystalline hafnia", "design": {"dopant": "Mo", "codopant": "B", "share": 50}, "added_cations_1e14_per_cm2": {"B": 3.63, "Mo": 3.63}, "method": "Learned potentials made this structure. NEP89 quenched the two films, and PET-MAD relaxed them, and then, with every mass set to 25 u, melted the middle of the stack at 5000 K, held it at 3200 K for 4.5 ps, cooled it to 1400 K in 9 ps and then to 100 K, and relaxed it. r²SCAN at 500 eV (PAW, Γ point, dipole correction) then relaxed it for up to 12 steps, towards 0.12 eV/Å. Atoms tagged 0 stayed where the potentials put them, and those tagged 2 moved as one body. The undoped stacks' and crystalline oxides' values were calculated beforehand in the DFT code, with the same PAW files. A threshold shift is the vacuum step of a blank, which is the same stack with a layer of HfO₂, less this stack's.", "check_against_measurements": "This method missed its check: for six elements, differences between mean shifts were 0.32 V off, where 0.25 was allowed and predicting no change gives 0.44. That supports a large change's direction, and not its size. The other quantities are unchecked. No measured shift was compared for B. No measured shift was compared for Mo.", "limits": "There is no silicon channel, gate metal or fixed charge, and the layer was put at the interface by hand. The potentials have no explicit long-range electrostatics. PET-MAD's energies favour large dipoles more than r²SCAN's do, so it probably exaggerates differences between layers. The slab's free faces can set its gap. The melt's height is fixed by an assumed volume for each oxide, which the added thickness mostly repeats.", "note": "This is one small glass. Its step scatters from glass to glass by 0.6 to 1.2 V, depending on the layer, so only the mean of many is a prediction. A state's shares are as the DFT code divides it among the atoms, and another division would give other shares.", "zero_of_the_shifts": "The blank only adds HfO₂ to HfO₂, which should shift nothing, yet its vacuum step lies 0.26 ± 0.05 V from that of the stack with no layer, for an unknown cause. So the zero of these shifts is unsure by about that much, and those from the blank were mostly more negative than the measured ones. This layer's mean shift is negative from the blank and positive from the stack with no layer, so the calculation doesn't show which way it moves a threshold.", "threshold_shift_of_all_cells_V": {"mean": -0.224, "standard_error": 0.072, "cells": 122, "mean_from_the_stack_with_no_layer": 0.048}, "r2SCAN": {"vacuum_step_hafnia_less_silica_eV": -1.028, "slab_gap_eV": 2.233, "highest_filled_state_shares": {"O": 0.96, "Si": 0.0, "Hf": 0.04, "Mo": 0.0, "B": 0.0}, "lowest_empty_state_shares": {"O": 0.36, "Si": 0.0, "Hf": 0.05, "Mo": 0.59, "B": 0.0}, "threshold_shift_V": -1.357, "largest_force_left_eV_per_angstrom": 0.104, "dopants": {"B": {"effective_coordination_number": 2.95, "oxygen_bond_angstrom": 1.364, "share_of_its_oxygens_on_Si": 0.18, "share_of_its_oxygens_on_Hf": 0.64}, "Mo": {"effective_coordination_number": 3.85, "oxygen_bond_angstrom": 1.779, "share_of_its_oxygens_on_Si": 0.18, "share_of_its_oxygens_on_Hf": 0.47}}, "Si_O_Si_bridges": 43, "oxygens_on_one_Si": 11, "O_O_bonds": 0}, "structure_from_the_learned_potentials": {"cell_angstrom": [10.5, 10.5, 30.0], "elements": "O Si Si Si O O O Si O O O Si Si O Si O Si Si Si O Si O O Si O O O Si Si O O O O O Si O O Si O O Si O O O O Si O O Si O O O O Si O Si O O O Si Si O O Si O O O O O O O O Hf O O Hf O O O O Hf O O Hf Hf O Hf O O O Hf O Hf O O O O O Hf O Hf O O O Hf O O Hf O O Hf Hf O O Hf O O O O Hf Hf O O O O Hf O Hf O O Hf O O O Hf O O O Hf O Hf O O Hf O O O Mo O Mo B O O O B O O O O B O O O Mo O O O Mo O B", "tags": "11100011111001000110111001011001110001011000001100101011000001110010000121212211121221122211111221212111221211112122221122111122221211222222112111111111111111111111111111", "positions_angstrom": [[0.481, 4.815, 12.498], [7.435, 4.983, 11.421], [5.467, 5.875, 9.553], [1.159, 3.825, 6.094], [6.919, 7.622, 6.11], [6.469, 1.469, 6.331], [10.396, 3.926, 9.9], [5.828, 7.257, 12.184], [8.853, 10.247, 13.003], [8.295, 9.661, 10.663], [3.912, 9.282, 11.475], [8.874, 3.632, 6.42], [10.361, 4.846, 8.595], [3.075, 0.702, 12.785], [3.841, 4.795, 5.898], [1.033, 4.197, 7.681], [7.846, 0.888, 7.009], [7.414, 9.698, 9.326], [4.399, 10.119, 10.169], [4.77, 3.497, 5.499], [6.547, 2.305, 12.66], [6.748, 8.562, 12.415], [0.891, 10.16, 12.864], [8.081, 8.376, 6.994], [1.217, 0.791, 8.331], [7.262, 2.452, 14.098], [1.856, 8.238, 7.512], [2.403, 9.803, 12.166], [0.674, 10.391, 9.604], [8.982, 2.022, 6.713], [10.392, 9.069, 8.964], [4.953, 2.616, 12.693], [6.949, 5.327, 9.926], [7.743, 7.317, 16.056], [2.26, 1.358, 7.228], [3.602, 4.779, 7.497], [3.718, 9.927, 8.721], [7.561, 9.915, 12.089], [2.317, 4.683, 5.306], [6.573, 5.855, 12.491], [3.744, 1.87, 11.898], [7.567, 8.204, 8.553], [1.594, 2.268, 6.079], [10.159, 4.002, 5.468], [4.715, 6.122, 5.576], [6.066, 3.047, 6.382], [0.524, 3.144, 15.177], [5.919, 9.721, 9.857], [0.318, 7.854, 7.987], [0.245, 6.421, 8.761], [1.804, 9.818, 10.586], [8.157, 9.908, 6.452], [10.035, 2.094, 12.917], [4.162, 3.597, 8.44], [10.372, 0.888, 10.734], [2.9, 7.918, 17.231], [7.372, 3.883, 5.858], [3.384, 2.216, 8.04], [7.768, 0.681, 8.594], [3.17, 9.232, 7.345], [5.41, 7.195, 6.586], [4.427, 4.578, 9.753], [5.128, 6.992, 10.73], [10.149, 0.521, 12.413], [5.585, 6.609, 8.101], [2.811, 0.039, 6.452], [4.314, 1.214, 10.518], [9.612, 7.793, 6.866], [8.996, 4.578, 7.742], [4.389, 8.449, 6.654], [5.712, 3.369, 7.954], [2.352, 8.344, 13.177], [4.295, 10.454, 24.266], [1.484, 7.842, 17.973], [5.768, 10.455, 22.881], [0.62, 1.798, 19.541], [3.003, 8.711, 24.638], [8.288, 6.953, 22.686], [3.308, 3.302, 15.831], [9.307, 8.537, 19.829], [9.154, 3.798, 18.122], [8.291, 3.454, 22.688], [1.665, 8.407, 20.796], [4.296, 3.454, 24.268], [6.88, 5.207, 23.172], [5.284, 2.638, 16.917], [5.621, 8.843, 19.14], [5.763, 6.955, 22.878], [0.196, 1.704, 24.689], [0.196, 8.705, 24.691], [7.148, 3.308, 20.5], [7.084, 5.25, 21.048], [8.911, 3.225, 14.806], [1.908, 2.109, 20.97], [4.553, 8.527, 20.726], [3.042, 10.455, 22.68], [5.443, 8.703, 24.694], [7.091, 8.706, 20.971], [9.548, 3.454, 24.269], [1.207, 5.111, 16.852], [1.629, 5.209, 23.167], [2.954, 3.406, 18.465], [1.746, 5.214, 20.976], [9.951, 5.864, 20.8], [1.633, 1.706, 23.165], [0.512, 6.957, 22.876], [5.696, 5.61, 16.957], [6.883, 1.704, 23.174], [5.129, 3.097, 20.059], [9.711, 10.04, 17.469], [8.268, 10.353, 20.605], [3.237, 7.152, 20.523], [5.768, 3.455, 22.882], [7.006, 1.419, 21.114], [1.632, 8.707, 23.164], [0.517, 10.456, 22.875], [0.194, 5.206, 24.691], [5.441, 5.206, 24.694], [8.831, 5.832, 18.499], [3.206, 3.625, 20.511], [9.545, 6.955, 24.268], [8.294, 10.448, 22.688], [4.073, 5.408, 19.852], [7.45, 10.107, 15.849], [8.957, 5.535, 11.54], [0.643, 9.172, 19.238], [3.04, 3.457, 22.684], [9.55, 10.452, 24.268], [8.254, 5.207, 24.642], [8.256, 1.707, 24.643], [0.656, 3.166, 11.501], [3.0, 5.21, 24.638], [4.791, 10.222, 17.927], [0.296, 4.083, 19.494], [6.881, 8.705, 23.172], [3.036, 6.964, 22.682], [0.515, 3.457, 22.876], [3.004, 1.707, 24.637], [4.292, 6.956, 24.267], [5.444, 1.704, 24.694], [8.281, 6.882, 20.409], [9.026, 4.873, 13.798], [8.254, 8.704, 24.644], [4.998, 4.106, 18.222], [1.589, 0.324, 18.706], [2.567, 2.901, 11.473], [6.862, 7.264, 18.722], [1.602, 3.505, 16.551], [10.176, 0.294, 20.403], [3.184, 7.064, 14.098], [0.439, 5.072, 20.41], [7.294, 3.389, 11.688], [0.389, 2.575, 17.616], [8.559, 2.088, 16.688], [4.158, 2.263, 16.302], [8.385, 4.601, 16.321], [6.674, 0.77, 12.126], [4.002, 7.652, 18.401], [7.057, 3.961, 18.576], [3.918, 10.364, 16.913], [3.193, 9.296, 16.434], [7.269, 10.348, 18.743], [3.668, 1.015, 16.195], [8.194, 0.325, 17.166], [2.764, 5.581, 13.481], [3.005, 6.875, 15.932], [8.866, 2.43, 19.565], [7.419, 6.124, 17.175], [4.86, 7.371, 13.534], [9.678, 5.158, 12.643]]}, "structure_after_r2SCAN": {"cell_angstrom": [10.5, 10.5, 30.0], "elements": "O Si Si Si O O O Si O O O Si Si O Si O Si Si Si O Si O O Si O O O Si Si O O O O O Si O O Si O O Si O O O O Si O O Si O O O O Si O Si O O O Si Si O O Si O O O O O O O O Hf O O Hf O O O O Hf O O Hf Hf O Hf O O O Hf O Hf O O O O O Hf O Hf O O O Hf O O Hf O O Hf Hf O O Hf O O O O Hf Hf O O O O Hf O Hf O O Hf O O O Hf O O O Hf O Hf O O Hf O O O Mo O Mo B O O O B O O O O B O O O Mo O O O Mo O B", "tags": "11100011111001000110111001011001110001011000001100101011000001110010000121212211121221122211111221212111221211112122221122111122221211222222112111111111111111111111111111", "positions_angstrom": [[0.495, 4.722, 12.507], [7.435, 4.881, 11.404], [5.481, 5.851, 9.546], [1.159, 3.825, 6.094], [6.919, 7.622, 6.11], [6.469, 1.469, 6.331], [10.414, 3.916, 9.894], [5.882, 7.173, 12.186], [8.88, 10.183, 12.996], [8.307, 9.65, 10.654], [3.922, 9.252, 11.452], [8.874, 3.632, 6.42], [10.361, 4.846, 8.595], [3.1, 0.66, 12.79], [3.841, 4.795, 5.898], [1.033, 4.197, 7.681], [7.846, 0.888, 7.009], [7.421, 9.698, 9.32], [4.414, 10.101, 10.162], [4.77, 3.497, 5.499], [6.563, 2.224, 12.672], [6.82, 8.467, 12.405], [0.914, 10.125, 12.856], [8.081, 8.376, 6.994], [1.217, 0.791, 8.331], [7.316, 2.351, 14.086], [1.856, 8.238, 7.512], [2.428, 9.764, 12.163], [0.692, 10.376, 9.599], [8.982, 2.022, 6.713], [10.392, 9.069, 8.964], [4.974, 2.563, 12.708], [6.952, 5.269, 9.915], [7.938, 7.061, 16.03], [2.26, 1.358, 7.228], [3.602, 4.779, 7.497], [3.718, 9.927, 8.721], [7.582, 9.851, 12.091], [2.317, 4.683, 5.306], [6.581, 5.749, 12.487], [3.761, 1.837, 11.908], [7.567, 8.204, 8.553], [1.594, 2.268, 6.079], [10.159, 4.002, 5.468], [4.715, 6.122, 5.576], [6.066, 3.047, 6.382], [0.656, 3.0, 15.141], [5.928, 9.699, 9.848], [0.318, 7.854, 7.987], [0.245, 6.421, 8.761], [1.811, 9.789, 10.582], [8.157, 9.908, 6.452], [10.046, 2.035, 12.917], [4.162, 3.597, 8.44], [10.387, 0.867, 10.732], [3.072, 7.648, 17.204], [7.372, 3.883, 5.858], [3.384, 2.216, 8.04], [7.768, 0.681, 8.594], [3.17, 9.232, 7.345], [5.41, 7.195, 6.586], [4.425, 4.564, 9.754], [5.17, 6.959, 10.735], [10.165, 0.468, 12.402], [5.585, 6.609, 8.101], [2.811, 0.039, 6.452], [4.332, 1.191, 10.524], [9.612, 7.793, 6.866], [8.996, 4.578, 7.742], [4.389, 8.449, 6.654], [5.712, 3.369, 7.954], [2.405, 8.331, 13.185], [4.598, 10.08, 24.245], [1.668, 7.546, 17.959], [6.07, 10.081, 22.86], [0.861, 1.448, 19.504], [3.305, 8.338, 24.617], [8.59, 6.579, 22.665], [3.464, 3.08, 15.82], [9.524, 8.234, 19.768], [9.366, 3.512, 18.089], [8.593, 3.08, 22.666], [1.941, 8.057, 20.792], [4.598, 3.081, 24.247], [7.182, 4.833, 23.151], [5.446, 2.37, 16.882], [5.806, 8.559, 19.099], [6.065, 6.582, 22.857], [0.499, 1.33, 24.668], [0.498, 8.332, 24.67], [7.366, 2.941, 20.454], [7.402, 4.879, 21.016], [9.024, 3.043, 14.758], [2.156, 1.742, 20.934], [4.806, 8.165, 20.699], [3.344, 10.082, 22.659], [5.746, 8.329, 24.673], [7.348, 8.349, 20.96], [9.85, 3.08, 24.248], [1.349, 4.814, 16.966], [1.931, 4.835, 23.146], [3.149, 3.077, 18.472], [2.011, 4.841, 20.932], [10.294, 5.682, 20.69], [1.935, 1.332, 23.144], [0.814, 6.584, 22.855], [5.906, 5.327, 16.922], [7.185, 1.331, 23.153], [5.368, 2.751, 20.031], [9.896, 9.85, 17.465], [8.505, 9.995, 20.586], [3.502, 6.786, 20.515], [6.07, 3.082, 22.86], [7.281, 1.066, 21.099], [1.934, 8.333, 23.143], [0.819, 10.082, 22.854], [0.496, 4.832, 24.67], [5.743, 4.832, 24.673], [9.023, 5.532, 18.495], [3.444, 3.246, 20.483], [9.848, 6.581, 24.247], [8.596, 10.075, 22.667], [4.346, 5.072, 19.809], [7.65, 9.872, 15.881], [8.957, 5.418, 11.551], [0.889, 8.838, 19.29], [3.342, 3.083, 22.663], [9.853, 10.078, 24.246], [8.556, 4.833, 24.621], [8.559, 1.333, 24.622], [0.672, 3.107, 11.47], [3.302, 4.837, 24.616], [4.905, 9.97, 17.979], [0.447, 3.714, 19.544], [7.183, 8.331, 23.15], [3.338, 6.59, 22.661], [0.817, 3.083, 22.855], [3.306, 1.334, 24.616], [4.595, 6.583, 24.246], [5.746, 1.331, 24.673], [8.524, 6.547, 20.368], [9.038, 4.743, 13.812], [8.556, 8.33, 24.623], [5.233, 3.83, 18.213], [1.836, -0.028, 18.691], [2.58, 2.858, 11.463], [7.069, 6.991, 18.687], [1.749, 3.236, 16.525], [10.417, -0.023, 20.403], [3.221, 6.992, 14.04], [0.695, 4.766, 20.369], [7.292, 3.286, 11.658], [0.609, 2.246, 17.575], [8.757, 1.875, 16.606], [4.277, 2.026, 16.336], [8.598, 4.381, 16.324], [6.663, 0.68, 12.15], [4.209, 7.347, 18.332], [7.265, 3.664, 18.542], [4.009, 10.132, 16.986], [3.34, 9.052, 16.446], [7.452, 10.059, 18.734], [3.71, 0.803, 16.312], [8.382, 0.128, 17.186], [2.817, 5.561, 13.297], [3.116, 6.653, 15.859], [9.038, 2.041, 19.421], [7.615, 5.868, 17.153], [4.909, 7.318, 13.523], [9.677, 5.038, 12.658]]}, "run_times": ["melt and quench of 2 cells with the learned potential PET-MAD, 64 runs (170 atoms): 2,168 to 5,358 s each on 4 vCPUs (AMD EPYC, Intel Xeon).", "r²SCAN relaxation, 128 runs (170 atoms): 112 to 1,341 s each on 16 vCPUs (AMD EPYC, Intel Xeon).", "HSE06 single point, 4 runs (170 atoms): 652 to 922 s each on 16 vCPUs (AMD EPYC, Intel Xeon)."]}